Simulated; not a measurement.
{"formula": "SrCu(SO4)2", "space_group": "P-1", "property": "phonon spectrum", "method": {"name": "harmonic phonons by finite displacements in r²SCAN", "program": "The DFT code for the forces and phonopy 4.13 for the dynamical matrices, with our own scripts for the force constants, their interpolation and the sums", "known_error": "In our tests of r²SCAN on magnetic insulators, mostly with a U, the highest optical frequency at Γ, without any longitudinal shift, was typically 1% from the measured one and at worst 35% (17 crystals), and the entropy, which lacks the spins' part, up to 22% too low (4). Those tests had phonopy's usual interpolation, and not this one, which hasn't been tested against measurement. It's least sure for the softest sound waves, which it can make too stiff or too soft, and so for the displacements, above all in layers, chains or molecules."}, "notes": ["The force constants are from frozen waves at 8 distinct wavevectors, on a superlattice that is at least 9 Å across.", "The LO–TO splitting is from Born charges and ε∞ found by perturbation theory with PBEsol+U, on the crystal as relaxed in PBEsol+U, with a U of 7 eV on Cu, so the longitudinal modes and the highest frequency are less sure than the rest.", "The optical frequencies at Γ are without the shift of the longitudinal modes.", "On a superlattice under 10 Å across the displacements may be off by 5% or more, since it has few of the long waves on which they rest.", "The sums over the modes are given whether or not the crystal survives to each temperature, and leave out anharmonicity, thermal expansion and the spins' part.", "An instability between the calculated wavevectors could be missed, as could a weak one to a uniform strain.", "The Debye temperature is that of a Debye spectrum with the same mean frequency, and can lie far from the usual one, which rests on the sound waves.", "Wavevectors q are in the reciprocal axes of the conventional cell.", "The remaining notes are on the crystal's structure and ground state.", "r²SCAN can choose the wrong magnetic order, or give one to a crystal that really has none."], "caution": "The crystal's structure or ground state is in some doubt; see the notes after the results.", "values": {"has_imaginary_modes": false, "highest_frequency_cm-1": 1227, "optical_frequencies_at_gamma_cm-1": [75, 98, 109, 117, 133, 138, 138, 163, 194, 205, 209, 211, 254, 304, 329, 437, 453, 467, 475, 585, 597, 622, 622, 632, 639, 983, 988, 1027, 1051, 1068, 1137, 1150, 1172], "highest_longitudinal_frequency_at_gamma_cm-1": 1226, "frequencies_at_zone_boundary_cm-1": {"q = (0, 1/2, 1/2)": [44, 77, 88, 103, 110, 120, 125, 154, 156, 160, 173, 185, 193, 197, 208, 272, 277, 315, 444, 446, 468, 482, 585, 590, 620, 627, 641, 646, 984, 984, 1034, 1071, 1091, 1098, 1195, 1214], "q = (0, 0, 1/2)": [49, 51, 66, 74, 94, 108, 110, 133, 147, 154, 158, 169, 188, 209, 229, 274, 303, 345, 440, 451, 463, 479, 599, 601, 617, 626, 627, 643, 985, 987, 1027, 1051, 1133, 1139, 1169, 1180], "q = (1/2, 0, 0)": [53, 88, 92, 92, 115, 116, 121, 134, 153, 177, 194, 200, 205, 222, 223, 243, 260, 310, 441, 441, 461, 483, 586, 593, 619, 628, 647, 648, 976, 985, 1070, 1075, 1109, 1140, 1172, 1181], "q = (1/2, 0, 1/2)": [64, 88, 105, 108, 118, 134, 138, 148, 158, 163, 166, 192, 195, 220, 224, 227, 273, 306, 434, 449, 470, 473, 586, 594, 622, 627, 643, 654, 977, 984, 1081, 1089, 1090, 1142, 1171, 1178], "q = (0, 1/2, 0)": [68, 88, 94, 98, 118, 127, 130, 155, 158, 168, 169, 186, 192, 197, 203, 261, 262, 325, 440, 448, 470, 480, 587, 590, 623, 626, 633, 654, 983, 985, 1034, 1073, 1087, 1111, 1184, 1220], "q = (1/2, 1/2, 0)": [72, 82, 96, 108, 117, 130, 138, 148, 151, 162, 170, 182, 186, 212, 219, 247, 269, 306, 446, 454, 465, 475, 587, 590, 621, 637, 639, 643, 977, 983, 1066, 1087, 1094, 1120, 1187, 1200], "q = (1/2, 1/2, 1/2)": [75, 81, 93, 98, 112, 118, 120, 150, 158, 167, 168, 176, 188, 224, 226, 251, 268, 309, 434, 465, 469, 474, 586, 590, 627, 628, 638, 646, 976, 983, 1067, 1073, 1107, 1112, 1172, 1218]}, "dispersion_cm-1": {"(ζ, 0, 0)": {"ζ = 0": [0, 0, 0, 75, 101, 113, 117, 136, 138, 147, 183, 194, 205, 209, 212, 293, 304, 330, 437, 453, 468, 475, 586, 597, 623, 626, 632, 649, 983, 988, 1027, 1067, 1137, 1141, 1165, 1172], "ζ = 1/4*": [56, 62, 82, 99, 106, 111, 127, 136, 149, 174, 177, 185, 200, 206, 216, 264, 300, 312, 438, 449, 464, 479, 582, 596, 621, 626, 640, 650, 979, 987, 1047, 1077, 1126, 1137, 1167, 1176], "ζ = 1/2": [53, 88, 92, 92, 115, 116, 121, 134, 153, 177, 194, 200, 205, 222, 223, 243, 260, 310, 441, 441, 461, 483, 586, 593, 619, 628, 647, 648, 976, 985, 1070, 1075, 1109, 1140, 1172, 1181]}, "(0, ζ, 0)": {"ζ = 0": [0, 0, 0, 76, 99, 117, 122, 136, 138, 148, 194, 200, 205, 209, 219, 257, 304, 332, 437, 453, 467, 475, 585, 597, 623, 623, 632, 656, 985, 988, 1027, 1055, 1073, 1137, 1172, 1221], "ζ = 1/4*": [49, 59, 80, 88, 102, 125, 129, 146, 153, 158, 182, 191, 199, 205, 206, 259, 281, 328, 439, 450, 470, 476, 583, 595, 622, 626, 631, 656, 985, 987, 1030, 1065, 1078, 1131, 1173, 1221], "ζ = 1/2": [68, 88, 94, 98, 118, 127, 130, 155, 158, 168, 169, 186, 192, 197, 203, 261, 262, 325, 440, 448, 470, 480, 587, 590, 623, 626, 633, 654, 983, 985, 1034, 1073, 1087, 1111, 1184, 1220]}, "(0, 0, ζ)": {"ζ = 0": [0, 0, 0, 76, 98, 117, 122, 133, 138, 163, 164, 194, 205, 209, 220, 256, 304, 343, 437, 453, 467, 475, 597, 601, 622, 623, 632, 639, 984, 988, 1027, 1051, 1132, 1137, 1172, 1174], "ζ = 1/4*": [28, 36, 52, 70, 94, 113, 125, 131, 142, 154, 161, 185, 195, 208, 226, 266, 303, 344, 439, 452, 465, 477, 598, 601, 619, 625, 629, 642, 985, 987, 1027, 1051, 1132, 1138, 1170, 1177], "ζ = 1/2": [49, 51, 66, 74, 94, 108, 110, 133, 147, 154, 158, 169, 188, 209, 229, 274, 303, 345, 440, 451, 463, 479, 599, 601, 617, 626, 627, 643, 985, 987, 1027, 1051, 1133, 1139, 1169, 1180]}}, "density_of_states": {"bin_width_cm-1": 100, "percent_of_modes": [10, 27, 10, 3, 11, 6, 11, 0, 0, 6, 7, 8, 1]}, "mean_frequency_cm-1": 478, "mean_frequency_by_element_cm-1": {"Sr": 101, "Cu": 188, "S": 681, "O": 511}, "debye_temperature_of_the_mean_frequency_K": 917, "widest_gap_cm-1": 318, "branch_groups": [{"branches": 18, "range_cm-1": [0, 346], "kinetic_energy_percent": {"O": 56, "Sr": 17, "Cu": 16, "S": 11}}, {"branches": 4, "range_cm-1": [432, 483], "kinetic_energy_percent": {"O": 98}}, {"branches": 2, "range_cm-1": [580, 601], "kinetic_energy_percent": {"O": 79, "S": 21}}, {"branches": 4, "range_cm-1": [617, 657], "kinetic_energy_percent": {"O": 77, "S": 22}}, {"branches": 2, "range_cm-1": [975, 988], "kinetic_energy_percent": {"O": 99}}, {"branches": 6, "range_cm-1": [1027, 1227], "kinetic_energy_percent": {"O": 57, "S": 43}}], "zero_point_energy_meV_per_atom": 88.9, "vibrational_free_energy_meV_per_atom": {"50 K": 89, "100 K": 87, "200 K": 77, "298 K": 60, "600 K": -22, "1000 K": -182}, "vibrational_entropy_J_per_K_mol_atoms": {"50 K": 1.7, "100 K": 5.7, "200 K": 13.1, "298 K": 19.1, "600 K": 32.5, "1000 K": 44.0}, "isochoric_heat_capacity_J_per_K_mol_atoms": {"50 K": 3.6, "100 K": 8.2, "200 K": 13.3, "298 K": 16.5, "600 K": 21.5, "1000 K": 23.5}, "isochoric_specific_heat_at_298_K_J_per_g_K": 0.577, "mean_on_site_force_constant_N_per_m": {"Sr": 66, "Cu": 176, "S": 1216, "O": 360}, "rms_displacement_along_one_axis_at_298_K_Å": {"Sr": 0.111, "Cu": 0.092, "S": 0.081, "O": 0.106}, "rms_displacement_along_one_axis_at_0_K_Å": {"Sr": 0.047, "Cu": 0.044, "S": 0.042, "O": 0.061}, "rms_displacement_by_axis_at_298_K_Å": {"Sr": {"a": 0.096, "b": 0.108, "c": 0.123}, "Cu": {"a": 0.075, "b": 0.09, "c": 0.095}, "S": {"a": 0.07, "b": 0.077, "c": 0.087}, "O": {"a": 0.095, "b": 0.103, "c": 0.114}}}, "structure": {"cell": {"a": 4.692, "b": 4.783, "c": 7.589, "alpha": 87.3, "beta": 72.13, "gamma": 61.6}, "sites": [["Sr", "1a", 0, 0, 0], ["Cu", "1g", 0, 0.5, 0.5], ["S", "2i", 0.4866, 0.2624, 0.7395], ["O", "2i", 0.1736, 0.7501, 0.3263], ["O", "2i", 0.2349, 0.5314, 0.6688], ["O", "2i", 0.361, 0.3292, 0.9462], ["O", "2i", 0.4844, 0.0441, 0.31]], "relaxed_in": "r²SCAN", "starting_structure": "a calculated one from the Alexandria database"}, "ground_state": {"method": "r²SCAN", "program": "dft", "energy_above_hull_meV_per_atom": 39, "magnetic_order": "antiferromagnetic"}, "notes_on_the_results": {"notes": ["For the interpolation, each force constant, apart from the dipoles' part, which is summed by Ewald's method, is shared among its pair's periodic images, with weights that fall as the seventh power of their distance, and the shares are then adjusted to meet Born and Huang's conditions of rotational invariance and zero stress. That leaves the modes at the superlattice's own wavevectors as they were calculated.", "The zone's boundary is listed only where a wave doubles the cell. The softest mode there has 38% of its kinetic energy on Sr, 31% on O, 19% on Cu and 13% on S, and moves the atoms mostly along c.", "The forces are those of its calculated antiferromagnetic order at 0 K.", "The dispersion's lines are in the reciprocal axes of the conventional cell, and run from Γ up to the wave that doubles the primitive cell. A point with * is interpolated, which is least sure for the lowest branches, and can make a real mode imaginary, or an imaginary one real. At ζ = 0 the longitudinal modes have their shift for that direction. On a superlattice under 10 Å across, a low mode with * can be off by half or more, as one was in our test of HfVGe.", "The remaining notes are on the crystal's structure and ground state.", "The crystal's relaxation began in space group R-3 with 12 atoms in the primitive cell, and didn't keep that symmetry.", "Without a U, the gap in r²SCAN of a compound with moments on an open d shell can be several times too narrow."]}, "run_times": {"this_property": ["r²SCAN single point, 178 runs (spin-polarised): from 11 s (24 atoms, 96 k-points) to 2.6 min (48 atoms, 48 k-points) on 16 vCPUs, summing to 2.4 h.", "PBEsol+U single point, 4 runs (24 atoms, spin-polarised): from 13 s (20 k-points, light settings) to 25 s (36 k-points) on 4 vCPUs (Intel Xeon), summing to 74 s.", "PBEsol+U single point (24 atoms, 144 k-points, spin-polarised): 11 s on 16 vCPUs (AMD EPYC).", "PBEsol+U search for the lowest filling of the orbitals, 2 runs (24 atoms, 12 k-points, spin-polarised, light settings): 13 to 17 s each on 4 vCPUs (Intel Xeon).", "PBEsol+U relaxation (24 atoms, 36 k-points, spin-polarised, 7 steps): 10 s on 16 vCPUs (AMD EPYC).", "PBEsol+U single point with band energies, 3 runs (24 atoms, 144 k-points, spin-polarised): from 12 s (bands at 30 k-points) to 60 s (bands at 154 k-points) on 16 vCPUs, summing to 86 s.", "PBEsol+U DFPT permittivity and Born charges with their ground state (24 atoms, 72 k-points, further k-points of its own for the field's response, spin-polarised): 37 s on 16 vCPUs (AMD EPYC).", "phonopy, phonon spectrum and thermal properties from given force constants (12 atoms): 6 s on 4 vCPUs (AMD EPYC).", "phonopy, phonon spectrum and thermal properties from given force constants (12 atoms): 52 s on 1 vCPU (Intel Xeon).", "phonopy, phonon density of states from given force constants (12 atoms): 23 s on 1 vCPU (Intel Xeon).", "phonopy, phonon dispersion from given force constants (12 atoms): 1 s on 1 vCPU (Intel Xeon).", "Together these used 39 vCPU-hours."]}}